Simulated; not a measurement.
{"formula": "IrPdZnIn", "space_group": "F-43m", "property": "plasma frequency and Fermi velocity", "method": {"name": "r²SCAN", "program": "The DFT code and BoltzTraP2 26.3.1", "known_error": "In our tests on 28 metals, its plasma frequencies missed the measured ones by 13% in the median and were mostly too high, most of all in the magnets Fe and FeSn, at 1.7 and 2.6 times the measured."}, "notes": ["BoltzTraP2 interpolated the bands from 120 irreducible k-points. The sums over the Fermi surface are at 300 K, without spin–orbit coupling. The plasma frequency is Drude's, unscreened. All electrons are taken to have one mean free path λ, which isn't calculated. Correlations that make electrons heavier are left out."], "structure": {"cell": {"a": 6.278}, "sites": [["Ir", "4a", 0, 0, 0], ["Pd", "4b", 0.5, 0.5, 0.5], ["Zn", "4c", 0.25, 0.25, 0.25], ["In", "4d", 0.75, 0.75, 0.75]], "relaxed_in": "r²SCAN", "starting_structure": "a calculated one from the Alexandria database"}, "values": {"plasma_frequency_eV": 6.28, "rms_fermi_velocity_1e5_m_per_s": 7.5, "resistivity_times_mean_free_path_1e-16_ohm_m2": 10.6}, "ground_state": {"method": "r²SCAN", "program": "dft", "energy_above_hull_meV_per_atom": 63, "magnetic_order": "none"}, "notes_on_the_results": {"notes": ["On their own k-mesh, these sums have 0.42 states per eV and atom at the Fermi level."]}, "run_times": {"this_property": ["r²SCAN single point with band energies, 3 runs (4 atoms, 9×9×9 k-mesh): from 6 s (bands at 56 k-points) to 11 s (bands at 320 k-points) on 4 vCPUs (AMD EPYC), summing to 23 s.", "BoltzTraP2, band interpolation and Boltzmann transport, 2 runs (4 atoms, 3 bands): 7 s (120 irreducible k-points) and 8 s (56 irreducible k-points) on 4 vCPUs (Intel Xeon).", "Together these used 2.5 vCPU-minutes."]}}